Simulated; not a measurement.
{"step": "SiH2Cl* → SiH2* + Cl*", "face": "HfSi(210)", "about": "Part of a network of reactions for the thermal atomic layer deposition of HfSi on itself. The slab was cut from the crystal at rev-vdW-DF2's lattice (a = 6.878, b = 3.778, c = 5.234 Å), and is 6.0 Å thick, with its lowest 42% of atoms held and Si outermost. In rev-vdW-DF2 it had the lowest surface energy of 39 endings of 9 low-index faces that aren't polar, each in its smallest cell, at chemical potentials midway between those of the film's equilibria with its two neighbouring solids. In rev-vdW-DF2's tests of this slab with Cl, CO and an adatom, a finer k-mesh than the energies' moved an energy of adsorption by up to 0.004 eV (0.2%), a wider cell (where the site was the same) by 0.009 eV (0.5%), and more held layers by 0.07 eV (4.1%), where the percentages are of those energies' mean size.", "method": "Plane-wave PAW DFT in our DFT code. rev-vdW-DF2 made the structures and vibrations, from starts that learned potentials proposed, and r²SCAN+rVV10, optB88-vdW and RPBE are single points on those structures. optB88-vdW is close kin to rev-vdW-DF2, so their agreement shows little, and RPBE has no dispersion, so it binds large fragments too weakly. A star marks what is adsorbed. Each fragment is alone in its cell on a clean face, where a film that grows is crowded and rough. Energies are electronic, with no zero-point energy unless they say so. The slab is Hf24Si24, with its lowest 20 atoms held, in a cell of 1.07 nm² by 22.5 Å, with a dipole correction. Its k-mesh is 2×2 shifted for structures and 3×3 for energies, which are extrapolated from a Gaussian smearing of 0.2 eV. Each energy had a search for lower electronic states. rev-vdW-DF2's also tested for a magnet, and the other methods have spin only where it found one. Wavenumbers are with the slab held still, so by the reduced mass the stretch of a bond to one of its atoms is too low, by up to about half where that atom is much the lighter. Reactants and products are each at their lowest found, and apart, from runs that aren't among those timed here. Atoms count as bonded within 1.22 times the sum of their covalent radii plus 0.1 Å, and hollows of different stacking aren't told apart.", "search": "The learned potential PET-MAD began 18 scans and 40 guesses with the bonds half made, and refined the lowest, which it also tried at 24 other places. Another learned potential climbed from 32 copies of the lowest tops. DFT tried 2 of the lowest paths, and a lower one may exist. Moves between sites and conformers are taken to be faster than the step. One calculator jumped between all these structures, which is the likely cause of any warning on its trajectory's energy.", "known_errors": ["Against 15 barriers of small molecules on Ru, Rh, Ir and NiAl, derived from measurements (three are those of functionals that match molecular beams, one of them RPBE), the mean absolute error was 0.41 eV (46% of the mean size) in rev-vdW-DF2, 0.50 (55%) in r²SCAN+rVV10, 0.35 (39%) in optB88-vdW and 0.16 (18%) in RPBE. On average rev-vdW-DF2 put the 7 from the gas 0.56 eV (77%) too low, the 5 splittings on the surface 0.29 eV (31%) too low and the 3 recombinations 0.28 eV (22%) too high. In rev-vdW-DF2, 29 differences between them of over 0.2 eV (0.87 on average) were 58% off, and 86% had the right sign. So rev-vdW-DF2 missed our pass mark (0.2 eV and 25%, with differences under 50% off and 85% right in sign). RPBE met it. Trends between faces are barely tested. No measured case had a halogen, a precursor or a large ligand, or was on Mo or a silicide.", "A random 162 steps were searched again on PET-MAD alone, about three times as hard and from another seed. In rev-vdW-DF2 its top was over 0.1 eV lower (about 14% of a typical barrier) in 24, and that much higher in 11. Only 10 of the lower ones were converged saddles that lead to the products, and those were at most 0.5 eV lower.", "As a test of the program alone, VASP made r²SCAN+rVV10 single points on the same structures for 1099 steps of smaller fragments without spin. Its barriers differed from our DFT code's by a mean 0.004 eV (0.6% of their mean size), and by at most 0.03."], "outcome": "The top is a saddle that was converged on DFT's forces, with a negative curvature along its mode. DFT relaxations from its two sides gave the structures before and after it. Those could stop at 0.05 eV/Å, so either may be a shelf and no true minimum.", "top_above_the_reactants_eV": {"rev-vdW-DF2": 0.03, "r²SCAN+rVV10": 0.05, "optB88-vdW": 0.02, "RPBE": 0.03, "range": "0.03 eV, of values near zero (0.03 eV without RPBE)"}, "reaction_energy_eV": {"rev-vdW-DF2": -0.41, "r²SCAN+rVV10": -0.45, "optB88-vdW": -0.44, "RPBE": -0.49, "range": "0.08 eV, 18% of their mean size (0.04 eV without RPBE)", "signs": "agree"}, "rates": {"about": "By transition-state theory, at kT/h over the highest in free energy of the top and the two sides, with no tunnelling, diffusion or count of equivalent paths. Where two fragments meet, a constant is per site, and is to be multiplied by both coverages. The adsorbate's atoms vibrate harmonically on a rigid slab, with imaginary modes and those under 50 cm⁻¹ raised to that, which understates the entropy of what is loosely bound.", "°C": [200, 300, 400], "forward": {"rev-vdW-DF2_zero_point_change_to_the_top_eV": -0.02, "rev-vdW-DF2_prefactor_over_the_top_at_300_°C_per_s": "4.6e+12", "log10_rate_constant_per_s": {"rev-vdW-DF2": [12.5, 12.6, 12.6], "r²SCAN+rVV10": [12.3, 12.4, 12.4], "optB88-vdW": [12.6, 12.6, 12.7], "RPBE": [12.5, 12.6, 12.6], "range": [0.3, 0.2, 0.3], "range_without_RPBE": [0.3, 0.2, 0.3]}}, "backward": {"rev-vdW-DF2_zero_point_change_to_the_top_eV": -0.01, "rev-vdW-DF2_prefactor_over_the_top_at_300_°C_per_s": "2.9e+12", "log10_rate_constant_per_s": {"rev-vdW-DF2": [7.9, 8.7, 9.3], "r²SCAN+rVV10": [7.2, 8.1, 8.8], "optB88-vdW": [7.6, 8.5, 9.1], "RPBE": [7.0, 8.0, 8.6], "range": [0.9, 0.7, 0.7], "range_without_RPBE": [0.7, 0.6, 0.5]}}}, "in_rev-vdW-DF2": {"apart": {"SiH2Cl*": "Si to 2 Hf; H to 1 Hf; Cl to 1 Hf", "Cl*": "Cl to 1 Hf", "SiH2*": "Si to 2 Hf and 1 Si; H to 1 Hf"}, "along_the_path": {"before": {"eV_against_the_top_on_the_structures_mesh": -0.03, "parting_Si1–Cl4_Å": 2.34, "bonded": "Si to 2 Hf; H to 1 Hf; Cl to 1 Hf"}, "top": {"eV_against_the_top_on_the_structures_mesh": 0.0, "parting_Si1–Cl4_Å": 2.64, "bonded": "Si to 2 Hf and 1 Si; H to 1 Hf; Cl to 1 Hf"}, "after": {"eV_against_the_top_on_the_structures_mesh": -0.27, "parting_Si1–Cl4_Å": 4.02, "bonded": "Si to 2 Hf and 1 Si; H to 1 Hf; Cl to 1 Hf"}}, "at_the_top": {"bonds_to_the_slab_Å": {"Si1–Hf(s)": [2.58, 2.96], "Si1–Si(s)": [2.84], "H2–Hf(s)": [2.1], "Cl4–Hf(s)": [2.53]}, "own_bonds_Å": {"Si1–H2": 1.61, "Si1–H3": 1.5, "Si1–Cl4": 2.64}, "bader_charge_e": -0.82, "bader_charges_e": {"Si1": 1.11, "H2": -0.66, "H3": -0.61, "Cl4": -0.66}, "work_function_eV": {"clean": 4.4, "with_it": 4.71}, "d_band_centre_of_the_bonded_atoms_when_clean_eV": 1.4, "largest_move_of_a_slab_atom_Å": 0.28, "wavenumbers_cm-1": "108i 80 90 178 229 288 482 541 637 1150 1533 2087", "structure_Å": "Si1 0.00 0.00 1.47; H2 -0.59 -1.50 1.55; H3 0.47 0.04 2.90; Cl4 -2.23 1.23 2.16; Hf(s) 0.47 0.90 -0.89; Hf(s) -0.18 -2.35 -0.32; Si(s) 2.16 -1.10 0.00; Hf(s) -2.51 2.19 -0.17"}}, "run_times": ["a search for a fragment's poses with the learned potential PET-MAD (52 atoms): 151 s on 16 vCPUs (Intel Xeon).", "a search for a step's saddles with the learned potential PET-MAD (52 atoms): 341 s on 16 vCPUs (AMD EPYC).", "rev-vdW-DF2 search for a saddle and its ends in our DFT code, with the learned potential PET-MAD choosing the steps, 2 runs (52 atoms): 227 to 477 s each on 16 vCPUs (AMD EPYC, Intel Xeon).", "rev-vdW-DF2 relaxation of a slab in our DFT code (48 atoms): 69 s on 16 vCPUs (Intel Xeon).", "rev-vdW-DF2 single point on a slab in our DFT code, with a search for lower electronic states, 3 runs (48 to 52 atoms): 25 to 248 s each on 16 vCPUs (AMD EPYC, Intel Xeon).", "r²SCAN+rVV10 single point on a slab in our DFT code, with a search for lower electronic states, 2 runs (48 to 52 atoms): 90 to 118 s each on 16 vCPUs (AMD EPYC).", "optB88-vdW single point on a slab in our DFT code, with a search for lower electronic states, 2 runs (48 to 52 atoms): 50 to 86 s each on 16 vCPUs (AMD EPYC, Intel Xeon).", "RPBE single point on a slab in our DFT code, with a search for lower electronic states, 2 runs (48 to 52 atoms): 23 to 24 s each on 16 vCPUs (AMD EPYC).", "searches for saddles and their ends with a learned potential, and not DFT (52 atoms): 17 s on one shared H100.", "rev-vdW-DF2 force constants of an adsorbate by finite differences in our DFT code (52 atoms): 377 s on 16 vCPUs (AMD EPYC)."]}